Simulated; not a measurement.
{"formula": "Nb6CoRu5", "space_group": "C2/m", "property": "magnetocrystalline anisotropy and orbital moments", "method": {"name": "r²SCAN with spin–orbit coupling, in the projected form, by second variation, summed by tetrahedra", "program": "dft", "known_error": "On 20 ferromagnetic metals in our tests, given their measured structures and orders, it had the measured easy direction for 16 and the anisotropy constant within a factor of two for 10, but another order can reverse its sign. r²SCAN has no unique form for spins that can tilt. On 60 random magnets with small cells, in the DFT code but with smearing, older PAW data and coarser k-meshes, the spin–orbit part in its multicollinear form, which we trust less, differed from the projected form's by a median of 21%, and had the other sign for 6. In the projected form, second variation came within 10% of self-consistent runs for 56 of the 58 of those that had both."}, "notes": ["The anisotropy is for 0 K, and includes the dipolar energy. We haven't tested the orbital moments against measurements.", "An element's sites are numbered as they come in the structure.", "The remaining notes are on the crystal's structure and ground state.", "r²SCAN puts the magnetic metals Cr, Fe and Co too low in energy beside many of their compounds, so one that has been made can seem unstable, most of all where that element is among its competing phases.", "r²SCAN can give a metal moments that are too large, or that the real one lacks, and can choose the wrong order."], "caution": "The crystal's structure or ground state is in some doubt; see the notes after the results.", "structure": {"cell": {"a": 13.84, "b": 6.123, "c": 4.52, "beta": 102.67}, "sites": [["Nb", "4g", 0, 0.2478, 0], ["Nb", "8j", 0.1604, 0.251, 0.6878], ["Co", "2c", 0, 0, 0.5], ["Ru", "2d", 0, 0.5, 0.5], ["Ru", "4i", 0.1715, 0, 0.2027], ["Ru", "4i", 0.3242, 0, 0.7961]], "relaxed_in": "r²SCAN", "starting_structure": "a calculated one from the Alexandria database"}, "values": {"anisotropy_constant_MJ_per_m3": 0.037, "anisotropy_energy_meV_per_magnetic_atom": 0.043, "easy_axis": "[201]", "hard_axis": "b", "direction_is_clear_of_the_k_point_error": true, "spin_magnetisation_T": 0.11, "orbital_moments_μB": {"spins along [201]": {"Nb1": 0.001, "Co": 0.065}, "spins along [0.02 0 1]": {"Nb1": -0.005, "Co": 0.064}}}, "ground_state": {"method": "r²SCAN", "program": "dft", "energy_above_hull_meV_per_atom": 59, "magnetic_order": "ferromagnetic", "kind_of_order_is_decided_in_this_method": false}, "notes_on_the_results": {"notes": ["Spin–orbit coupling is added to the collinear state by second variation. In r²SCAN the spin moments within atomic spheres are Nb1 0.08, Co 1.62, Ru1 0.04, Ru2 −0.05 μB.", "The easiest direction is [201]. Spins along [0.02 0 1] cost 0.043 meV per magnetic atom more, and along b, the hardest, 0.090. The barrier between the first two is K = 0.0373 MJ/m³, to within about 0.0102 from the k-points and how they are summed.", "In meV per magnetic atom, the energy along [0.02 0 1] less that along [201] is made of +0.049 from spin–orbit coupling in second variation with smearing, +0.001 from removing the smearing and −0.007 from the dipolar fields between the atoms (without a sample's shape). Half the change in each element's spin–orbit energy is Nb −0.009, Co +0.003, Ru +0.053. That splits what two elements cause together equally between them, and would add up to the first part if second order were exact.", "Orbital moments are means over a site's atoms, projected on orthogonalised (Löwdin) atomic orbitals, in second variation, and positive where parallel to the atom's spin.", "The anisotropy field 2|K|/M would be 0.86 T and the hardness 1.99, but no field, magnetic hardness or energy product is given as a value where μ₀M is under 0.2 T.", "The dipolar part is summed over the spin density of the run without spin–orbit coupling. It leaves out each atom's field on itself, taking an atom to be all the points that lie nearest to it.", "In its projected form, r²SCAN sees the spin density only along the direction that is being tested, so a tilt of the spins away from that direction has no exchange field.", "The finest k-mesh has 1,944 points. The directions' energies are summed on it by tetrahedra, which have no smearing but converge more slowly with the k-mesh. The density, the spin and orbital moments and the elements' shares have a Gaussian smearing of 0.1 eV. The PAW data and the cutoff, of 561 eV, are the defaults of the DFT code.", "The remaining notes are on the crystal's structure and ground state.", "The magnetic order is undecided, since the lowest states are too close to rank with confidence."]}, "run_times": {"this_property": ["r²SCAN single point (12 atoms, 243 k-points, spin-polarised): 44 s on 8 vCPUs (Intel Xeon).", "NumPy and SciPy, dipolar sum over the spin density: 6 s on 8 vCPUs (Intel Xeon).", "r²SCAN single point with force-theorem magnetic anisotropy, continued from the converged state (12 atoms, 243 k-points, 1,944-point k-mesh for the non-self-consistent bands, spin-polarised): 6.8 min on 8 vCPUs (Intel Xeon).", "Together these used 61 vCPU-minutes."]}}